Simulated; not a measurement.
{"formula": "Mg4PtAg2", "space_group": "R-3m", "property": "relaxed structure and formation energy", "method": {"name": "r²SCAN", "program": "our DFT code", "known_error": "On alloys and other crystals with few anions or none in our tests, it missed measured formation enthalpies by 0.05 eV per atom and volumes by 1.5% on average. Its competing phases and elements may have used any of our builds. Put on one zero, their energies agreed within 0.13 meV per atom in nine of ten, but about one magnetic run in fifty ended in another state."}, "notes": ["A learned potential took the relaxation's first steps, and DFT finished it. No distortion of lower symmetry was looked for, except any that an order of spins or orbitals brings, so the crystal may be unstable against one.", "The values with spin–orbit coupling rest on a further run, with no atom moved. All the others leave it out. In our tests on six compounds, our DFT code and VASP differed by 0.01 eV per atom on average in the coupling's effect on the formation energy.", "The hull is built from a list of measured and predicted phases of these elements, in the same method. Most of those were relaxed by a learned potential and then loosely by DFT, which in a few left the potential's cell as it was.", "In our tests the cohesive energies of 22 transition metals missed by 0.4 eV per atom on average, and a compound carries its elements' errors in proportion.", "The states at the Fermi level are averaged over about 0.1 eV.", "A label such as Mg1 counts that element's sites, in the structure's order.", "The formation energy is relative to hcp Mg, fcc Pt and fcc Ag.", "Our list of phases has no other structure of this formula, so none was compared."], "structure": {"cell": {"a": 4.549, "c": 22.23}, "sites": [["Mg", "6c", 0, 0, 0.1257], ["Mg", "6c", 0, 0, 0.3747], ["Pt", "3a", 0, 0, 0], ["Ag", "6c", 0, 0, 0.2524]], "relaxed_in": "r²SCAN", "before_relaxation": {"source": "a calculated one from the Alexandria database", "space_group": "R-3m", "cell": {"a": 4.586, "c": 22.429}, "sites": [["Mg", "6c", 0, 0, 0.1258], ["Mg", "6c", 0, 0, 0.3746], ["Pt", "3a", 0, 0, 0], ["Ag", "6c", 0, 0, 0.2517]]}}, "values": {"formation_energy_eV_per_atom": -0.366, "energy_above_hull_meV_per_atom": 71, "cohesive_energy_eV_per_atom": 2.98, "band_gap_eV": 0.0, "states_at_fermi_level_per_eV_per_atom": 0.36, "unenhanced_sommerfeld_coefficient_mJ_per_K2_per_mol_of_atoms": 0.84, "density_g_per_cm3": 6.35, "volume_Å3_per_atom": 18.97, "magnetic_order": "none", "formation_energy_with_spin_orbit_eV_per_atom": -0.356, "band_gap_with_spin_orbit_eV": 0.0, "states_at_fermi_level_with_spin_orbit_per_eV_per_atom": 0.35, "dimensions_of_bonding": 3, "is_polar": false, "nearest_neighbours_Å": {"Mg–Ag": 2.72, "Mg–Pt": 2.78}, "neighbours": {"Mg1": "1 Pt at 2.79 Å, 4 Ag (3 at 2.81 and 1 at 2.82 Å) and 6 Mg (3 at 3.20 and 3 at 3.23 Å)", "Mg2": "4 Ag (1 at 2.72 and 3 at 2.77 Å), 3 Pt at 2.78 Å and 6 Mg (3 at 3.21 and 3 at 3.23 Å)", "Pt": "8 Mg (6 at 2.78 and 2 at 2.79 Å) and 6 Ag at 3.18 Å", "Ag": "8 Mg at 2.72 to 2.82 Å and 3 Pt at 3.18 Å"}, "lowest_mixture_of_other_formulas": [{"formula": "MgAg", "space_group": "Pm-3m", "share_of_atoms": 0.571, "formation_energy_eV_per_atom": -0.211, "structure_is_from": "the Materials Project"}, {"formula": "Mg2Pt", "space_group": "I4/mcm", "share_of_atoms": 0.429, "formation_energy_eV_per_atom": -0.739, "structure_is_from": "the Materials Project"}], "energy_above_that_mixture_meV_per_atom": 71}, "notes_on_the_results": {"notes": ["No lower state came from starting with parallel spins."]}, "run_times": {"relaxation_and_ground_state": ["The learned potential PET-MAD, first guess at the structure, which DFT may not use (7 atoms): 14 s on 4 vCPUs (Intel Xeon).", "Our DFT code, r²SCAN single point, 5 runs (7 atoms): from 7 s (256 k-points, spin-polarised, light settings) to 19 s (864 k-points) on 4 vCPUs (Intel Xeon), summing to 58 s.", "Our DFT code, r²SCAN relaxation (7 atoms, 256 k-points, 5 steps): 28 s on 4 vCPUs (Intel Xeon).", "Our DFT code, r²SCAN relaxation (7 atoms, 864 k-points, 5 steps): 8 s on 16 vCPUs (AMD EPYC).", "Our DFT code, r²SCAN single point with band energies (7 atoms, 392 k-points, bands at 180 k-points): 31 s on 4 vCPUs (Intel Xeon).", "Our DFT code, r²SCAN single point with density of states (7 atoms, 196 k-points, 1,568-point k-mesh for the density of states): 12 s on 4 vCPUs (Intel Xeon).", "Our DFT code, r²SCAN+SOC single point with density of states (7 atoms, 196 k-points, 1,568-point k-mesh for the density of states): 16 s on 16 vCPUs (AMD EPYC).", "Together these used 16 vCPU-minutes."]}}